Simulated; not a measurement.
{"formula": "IrBr3", "space_group": "C2/m", "property": "electric field gradients and quadrupole couplings", "method": {"name": "r²SCAN+rVV10", "program": "dft", "known_error": "These runs use's own PAW data, which differ from the ground state's."}, "notes": ["The gradients are for atoms at rest. Vzz is the tensor's principal value of largest size. A coupling is the size of eQVzz/h, for the isotope's tabulated quadrupole moment Q (Stone, IAEA, INDC(NDS)-0833, 2021). A site's number counts its element's sites in the structure's order.", "Spin–orbit coupling is left out, which can move the gradients at and beside Ir. In our tests it moved some heavy elements' by next to nothing, and Bi's in Bi₂Se₃ by over half.", "The remaining notes are on the crystal's structure and ground state.", "In our tests on compounds of Rh, Ir, Pd, Pt or Au with oxygen or a halogen, the gap in r²SCAN+rVV10 was typically 30 to 50% narrower than HSE06's, which may itself be too wide."], "structure": {"cell": {"a": 6.35, "b": 11.003, "c": 6.318, "beta": 108.43}, "sites": [["Ir", "4g", 0, 0.1666, 0], ["Br", "4i", 0.2229, 0, 0.2334], ["Br", "8j", 0.2473, 0.3252, 0.2315]], "relaxed_in": "r²SCAN+rVV10", "starting_structure": "a calculated one from the Materials Project"}, "values": {"sites": {"Ir": {"Vzz_1e21_V_per_m2": 3.4, "asymmetry": 0.03, "Vzz_axis": "at 55° to its shortest bond (to Br)", "isotope": "191Ir", "quadrupole_coupling_size_MHz": 67.1, "highest_NQR_line_MHz": 33.6}, "Br1": {"Vzz_1e21_V_per_m2": -45.7, "asymmetry": 0.33, "isotope": "79Br", "quadrupole_coupling_size_MHz": 341, "highest_NQR_line_MHz": 174}, "Br2": {"Vzz_1e21_V_per_m2": -46.4, "asymmetry": 0.33, "isotope": "79Br", "quadrupole_coupling_size_MHz": 346, "highest_NQR_line_MHz": 176}}}, "ground_state": {"method": "r²SCAN+rVV10", "program": "dft", "energy_above_hull_meV_per_atom": 0, "magnetic_order": "none"}, "notes_on_the_results": {"notes": ["By Löwdin's projections in the DFT code, Ir's d orbitals hold 7.81 electrons, and dxy + dx²−y² − (dxz + dyz)/2 − dz² is 0.00, with z along the axis of Vzz. These counts move charge from anions to cations, so they compare only between sites with like neighbours, and to about 0.03 electron. A positive imbalance makes Vzz more positive, but uneven p orbitals, which aren't counted, often outweigh it.", "The gradient at Ir is less sure than the known error says."]}, "run_times": {"this_property": ["r²SCAN+rVV10 single point with electric field gradients (8 atoms, 192 k-points): 25 s on 4 vCPUs (Intel Xeon).", "r²SCAN+rVV10 single point (8 atoms, 192 k-points): 20 s on 4 vCPUs (AMD EPYC).", "Together these used 3.0 vCPU-minutes."]}}